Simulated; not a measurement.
{"formula": "CaAu2", "space_group": "Imma", "property": "band gap", "method": {"name": "HSE06, without phonons or spin–orbit coupling", "program": "dft", "known_error": "In our tests HSE06 closed several narrow gaps, of up to 0.3 eV, and an optical one of 0.75 eV. A zero can also be false where the real crystal has a lower symmetry."}, "caution": "The crystal's structure or ground state is in some doubt; see the notes after the results.", "structure": {"cell": {"a": 4.631, "b": 7.093, "c": 8.18}, "sites": [["Ca", "4e", 0, 0.25, 0.0404], ["Au", "8h", 0, 0.0397, 0.6621]], "relaxed_in": "r²SCAN", "starting_structure": "a measured one from the Crystallography Open Database"}, "values": {"band_gap_eV": 0.0, "band_gap_with_spin_orbit_eV": null}, "ground_state": {"method": "r²SCAN", "program": "dft", "energy_above_hull_meV_per_atom": 0, "band_gap_eV": 0.0, "band_gap_with_spin_orbit_eV": 0.0, "magnetic_order": "none"}, "notes_on_the_results": {"notes": ["HSE06 with spin–orbit coupling wasn't run, since so plain a metal would have no gap with it either.", "The remaining notes are on the crystal's structure and ground state.", "Learned potentials relaxed some other structures of this formula and put them higher, and DFT didn't calculate them, so one may still be lower."]}, "run_times": {"this_property": ["HSE06 single point with band energies (6 atoms, 144 k-points, bands at 8 k-points): 80 s on 16 vCPUs (Intel Xeon)."]}}